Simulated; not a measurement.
{"formula": "TlCdCrF6", "space_group": "Imma", "property": "refractive index and optical absorption", "method": {"name": "r²SCAN+U by independent particles, moved to HSE06's gap, without excitons, local fields, phonons or spin–orbit coupling", "program": "dft", "known_error": "We have no test on magnets, and in our tests on 54 other crystals with direct gaps over 1.2 eV, it missed the refractive index measured below the gap by 3% on average."}, "notes": ["In a magnet one shift for all transitions is crude, and those within an ion's own shell, which colour many such crystals, are missing. If p, d or f levels of Tl form a band edge, spin–orbit coupling mixes them, which can brighten a weak or forbidden transition, though not one that parity forbids, and can shrink the spread between polarisations.", "The onsets share the error of HSE06's gap. In our tests on 44 magnetic insulators of 3d metals, HSE06 missed the measured gap, mostly an edge of absorption, by 0.7 eV on average, and was usually too wide.", "Coordinates of k are in the reciprocal axes of the conventional cell.", "The remaining notes are on the crystal's structure and ground state.", "In our tests on five chlorides and bromides, the gap in r²SCAN with a U was up to 1.5 eV too narrow. We have tested no fluoride, whose gap may be several eV too narrow.", "r²SCAN+U can choose the wrong magnetic order, or give one to a crystal that really has none."], "values": {"refractive_index_at_long_wavelengths": 1.63, "electronic_permittivity": 2.66, "refractive_index_at_589_nm": 1.65, "refractive_index_at_589_nm_by_polarisation": {"along a": 1.63, "along b": 1.66, "along c": 1.66}, "birefringence_at_long_wavelengths": 0.024, "birefringence_at_589_nm": 0.026, "abbe_number": 49, "onset_of_direct_absorption_at_1_per_μm_eV": 5.7, "onset_above_band_gap_eV": 0.6, "onset_of_direct_absorption_at_10_per_μm_eV": 6.82, "direct_absorption_at_589_nm_per_μm": 0, "efficiency_of_an_ideal_solar_cell_0.5_μm_thick_by_direct_absorption_percent": 0.0}, "structure": {"cell": {"a": 7.352, "b": 7.453, "c": 10.123}, "sites": [["Tl", "4e", 0, 0.25, 0.5993], ["Cd", "4a", 0, 0, 0], ["Cr", "4c", 0.25, 0.25, 0.25], ["F", "4e", 0, 0.25, 0.2033], ["F", "4e", 0, 0.25, 0.8942], ["F", "16j", 0.2299, 0.0704, 0.3821]], "relaxed_in": "r²SCAN+U (U = 1 eV on Cr)", "starting_structure": "a calculated one from the Alexandria database"}, "ground_state": {"method": "r²SCAN+U", "program": "dft", "energy_above_hull_meV_per_atom": 29, "magnetic_order": "antiferromagnetic"}, "notes_on_the_results": {"notes": ["Every transition is moved up by 1.60 eV, which makes the least direct gap 5.18 eV, as in HSE06. The band gap in HSE06 is 5.10 eV, and without phonons nothing is absorbed between the two.", "The transition across r²SCAN+U's least direct gap, at the zone-boundary point k = (0, 0, 1), is forbidden or nearly so: its Kane energy 2|p|²/m is under 0.01 eV. The first transition at that point whose mean Kane energy is 1 eV or more lies 2.51 eV higher.", "Direct absorption that is under 1 per μm, but can still matter in a thick piece, begins at the least direct gap of 5.18 eV.", "Some polarisation reaches 1 per μm at 5.65 eV, and at 5.78 eV all of them do, a spread of 0.14 eV. By axis, it is first reached at 5.70 eV along a, 5.78 eV along b and 5.65 eV along c.", "Up to 12 eV, the mean ε₂, smoothed by 0.1 eV, has peaks of 1.4 at 7.0 eV, 3.7 at 8.5 eV, 3.8 at 9.8 eV and 2.4 at 10.9 eV."]}, "run_times": {"this_property": ["HSE06 single point with band energies (18 atoms, 3×3×3 k-mesh, bands at 5 k-points, spin-polarised): 61 s on 16 vCPUs (Intel Xeon).", "r²SCAN+U single point with independent-particle optics (18 atoms, 5×5×5 k-mesh, 157 bands, k·p interpolation between the k-points, spin-polarised): 81 s on 16 vCPUs (Intel Xeon).", "r²SCAN+U single point with independent-particle optics (18 atoms, 5×5×5 k-mesh, 1 k-point for the optics, 43 empty bands, spin-polarised): 38 s on 16 vCPUs (Intel Xeon).", "Together these used 48 vCPU-minutes."]}}